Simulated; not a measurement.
{"material": "amorphous Ti₆₅Al₂₉Si₆ oxide", "family": "amorphous high-κ oxides", "design": {"base": "Ti", "second": "Al", "second_percent": 29, "third": "Si", "third_percent": 6, "fourth": null, "fourth_percent": 0, "nitrogen": 0}, "nominal_atomic_percent": {"Al": 10.16, "O": 64.97, "Si": 2.1, "Ti": 22.77}, "method": "One cell of this glass, which learned potentials quenched from the melt and DFT then relaxed. One cell's values scatter about the glass's. Springs kept the hot anions from pairing. So fast a quench leaves more disorder than a real glass has, and the composition may really crystallise or unmix. VASP then calculated the cells in r²SCAN+rVV10 at one k-point, without spin. A cell counts as relaxed if no force is over 0.15 eV/Å. A learned potential proposes how the ions follow a strain or a field, and directions in which it slides are pinned. That can leave one cell's modulus a fifth too high. The moduli are Voigt's averages, an upper bound. Neighbours are counted within 1.32 times the cation's usual distance to its three nearest anions, and their means are over the cations. The mean bond length averages each kind of bond's median. The formation energy is from the elements' crystals and molecules, whose runs had their own cutoff and k-meshes, with no correction. The electrons' responses are plain r²SCAN's. The spectrum is of independent electrons on a finer mesh, with the empty bands raised by HSE06's shift. Tauc's line is fitted where α is 30,000 to 200,000 per cm, and no gap is given where it ends well below the cells' lowest transitions. The index is at 633 nm, from ε∞ in a finite field, with that spectrum's dispersion.", "check_against_measurements": {"summary": "Against measurements on dense films and bulk glasses of oxides and oxynitrides, this method's mean error, and its root-mean-square error in a change, were: density 1% low and 5% (45 cases); Young's modulus 18% low and 21% (29 cases); index 1% high and 3% (34 cases); dielectric constant κ 3% low and 37% (76 cases); Tauc gap 13% low and 23% (31 cases, and 1 with no value). Over amorphous materials of all sorts, they were 1% high and 2% for 50 bond lengths, and 1% high and 13% for 53 coordination numbers. No formation energy or thermal conductivity was compared.", "properties": {"density": {"bar": "met", "least_change_taken_as_resolved": "12%"}, "Young's modulus": {"bar": "missed, with an error in a change of 21% (23% among films), against a bar of 11% and 64% for predicting no change", "least_change_taken_as_resolved": "26%"}, "refractive index": {"bar": "missed, with an error in a change of 4.1% among films, against a bar of 3.5% and 19% for predicting no change", "least_change_taken_as_resolved": "7%"}, "dielectric constant κ": {"bar": "missed, with an error in a change of 37% (45% among films), against a bar of 15% and 90% for predicting no change", "least_change_taken_as_resolved": "57%"}, "Tauc gap": {"bar": "missed, with an error in a change of 23%, against a bar of 9% and 39% for predicting no change", "least_change_taken_as_resolved": "26%"}, "mean bond length": {"bar": "missed, with an error in a change of 2.7% among films, against a bar of 2% and 22% for predicting no change", "least_change_taken_as_resolved": "4%"}, "mean coordination number": {"bar": "missed, with an error in a change of 13% (15% among films), against a bar of 10% and 69% for predicting no change", "least_change_taken_as_resolved": "17%"}}}, "atoms_in_the_cell": {"Al": 10, "O": 65, "Si": 2, "Ti": 23}, "density_g_per_cm3": 3.748, "youngs_modulus_gpa": 139.653, "mean_coordination": 5.343, "mean_bond_length_angstrom": 1.903, "formation_energy_ev_per_atom": -3.247, "static_dielectric_constant": 20.487, "refractive_index": 2.203, "tauc_gap_ev": 4.246, "bulk_modulus_gpa": 112.076, "shear_modulus_gpa": 54.032, "electronic_dielectric_constant": 4.614, "hse06_gap_between_levels_at_gamma_ev": 4.288, "failures": [], "structure_from_the_learned_potential": {"cubic_cell_side_angstrom": 10.278, "positions_angstrom": {"Al": [[5.116, 1.758, 3.779], [2.902, 6.941, 3.616], [1.79, 6.991, 0.574], [7.618, 0.415, 4.339], [2.257, 3.941, 9.965], [5.234, 2.653, 7.184], [4.119, 3.941, 4.91], [9.811, 5.082, 9.761], [7.487, 3.781, 4.005], [9.978, 4.964, 5.464]], "O": [[5.023, 4.288, 6.397], [4.365, 8.098, 3.454], [5.96, 8.362, 9.053], [9.796, 6.03, 3.978], [0.526, 8.451, 7.032], [1.8, 6.21, 2.349], [2.146, 8.572, 2.887], [9.53, 1.999, 0.562], [7.149, 6.823, 0.204], [8.676, 7.864, 2.361], [3.514, 2.706, 3.45], [6.344, 3.813, 1.114], [8.565, 8.832, 8.018], [0.329, 8.059, 0.656], [9.944, 3.299, 6.32], [4.144, 1.381, 7.886], [7.56, 2.172, 4.862], [1.145, 3.062, 2.22], [3.549, 3.865, 1.018], [3.619, 0.206, 0.269], [8.886, 3.371, 2.978], [0.843, 5.499, 6.737], [8.584, 0.312, 5.908], [5.25, 3.599, 8.844], [8.6, 6.971, 6.019], [7.449, 5.465, 3.071], [4.505, 6.112, 9.594], [8.318, 9.504, 0.467], [3.83, 5.331, 3.798], [7.952, 4.684, 5.553], [2.523, 0.599, 2.444], [0.317, 1.411, 4.044], [9.355, 6.674, 9.022], [8.1, 4.375, 9.678], [5.373, 6.118, 1.723], [0.397, 3.665, 8.977], [4.934, 9.138, 6.131], [3.682, 6.61, 7.072], [6.317, 6.74, 4.998], [7.913, 0.841, 2.596], [0.877, 4.246, 4.256], [2.146, 7.287, 5.149], [2.461, 0.391, 5.025], [2.559, 3.345, 5.713], [5.092, 1.412, 1.976], [2.86, 9.564, 7.652], [6.986, 2.55, 7.536], [3.351, 7.897, 0.774], [1.676, 7.383, 8.97], [9.106, 1.404, 8.177], [4.786, 1.863, 5.579], [10.246, 10.119, 2.217], [2.186, 2.156, 10.137], [6.664, 6.132, 7.64], [9.367, 5.309, 1.273], [1.275, 5.309, 0.208], [2.831, 4.308, 8.312], [10.231, 8.887, 4.625], [7.628, 8.819, 4.528], [5.715, 3.545, 3.743], [5.85, 0.132, 4.039], [1.543, 1.779, 7.742], [5.582, 9.089, 1.4], [0.853, 10.166, 9.375], [6.677, 1.322, 10.077]], "Si": [[7.222, 6.042, 6.141], [9.483, 8.928, 1.439]], "Ti": [[4.77, 4.564, 2.223], [4.451, 5.326, 7.99], [1.202, 9.863, 3.793], [0.169, 8.375, 8.898], [6.795, 3.079, 9.553], [6.815, 0.219, 1.16], [1.706, 2.602, 4.085], [2.759, 0.554, 8.926], [0.478, 4.913, 2.499], [9.644, 1.861, 2.332], [9.187, 8.832, 6.151], [8.493, 2.11, 6.583], [7.448, 5.289, 1.188], [8.268, 7.009, 3.834], [1.429, 3.503, 7.229], [3.653, 9.325, 1.905], [3.745, 0.241, 6.327], [5.266, 7.488, 0.216], [0.151, 1.671, 9.273], [1.91, 7.047, 6.855], [7.541, 7.482, 8.748], [5.657, 8.573, 4.637], [3.327, 1.861, 1.415]]}}, "structure_relaxed_by_dft": {"cubic_cell_side_angstrom": 10.301, "positions_angstrom": {"Al": [[5.126, 1.763, 3.795], [2.917, 6.951, 3.621], [1.793, 7.017, 0.557], [7.622, 0.416, 4.355], [2.263, 3.948, 9.996], [5.246, 2.656, 7.198], [4.122, 3.942, 4.924], [9.848, 5.095, 9.77], [7.495, 3.789, 4.013], [9.989, 4.987, 5.475]], "O": [[5.023, 4.292, 6.412], [4.372, 8.11, 3.463], [5.986, 8.393, 9.087], [9.803, 6.053, 3.982], [0.521, 8.454, 7.048], [1.813, 6.227, 2.344], [2.155, 8.587, 2.892], [9.571, 1.998, 0.575], [7.154, 6.825, 0.211], [8.7, 7.877, 2.373], [3.511, 2.693, 3.475], [6.356, 3.845, 1.097], [8.59, 8.85, 8.03], [0.332, 8.086, 0.657], [9.964, 3.31, 6.32], [4.162, 1.382, 7.909], [7.557, 2.177, 4.878], [1.152, 3.088, 2.224], [3.551, 3.873, 1.031], [3.623, 0.212, 0.271], [8.897, 3.364, 2.991], [0.826, 5.517, 6.758], [8.622, 0.327, 5.904], [5.269, 3.607, 8.86], [8.619, 6.994, 6.024], [7.45, 5.468, 3.061], [4.521, 6.133, 9.607], [8.321, 9.511, 0.483], [3.823, 5.331, 3.809], [7.97, 4.709, 5.553], [2.533, 0.595, 2.447], [0.355, 1.423, 4.057], [9.383, 6.695, 9.049], [8.136, 4.379, 9.696], [5.333, 6.155, 1.737], [0.406, 3.669, 8.998], [4.981, 9.146, 6.159], [3.665, 6.612, 7.108], [6.329, 6.759, 5.012], [7.927, 0.836, 2.61], [0.871, 4.289, 4.26], [2.142, 7.273, 5.149], [2.497, 0.312, 5.049], [2.549, 3.361, 5.724], [5.104, 1.43, 1.982], [2.873, 9.587, 7.674], [7.0, 2.554, 7.546], [3.357, 7.907, 0.771], [1.683, 7.404, 8.985], [9.129, 1.416, 8.189], [4.788, 1.864, 5.595], [10.263, 10.141, 2.233], [2.194, 2.159, 10.165], [6.69, 6.152, 7.664], [9.406, 5.302, 1.27], [1.289, 5.334, 0.19], [2.836, 4.3, 8.335], [10.269, 8.921, 4.649], [7.643, 8.844, 4.545], [5.72, 3.555, 3.75], [5.855, 0.132, 4.043], [1.545, 1.779, 7.762], [5.58, 9.116, 1.404], [0.855, 10.193, 9.389], [6.709, 1.336, 10.107]], "Si": [[7.238, 6.064, 6.159], [9.502, 8.948, 1.449]], "Ti": [[4.778, 4.593, 2.227], [4.451, 5.328, 8.007], [1.226, 9.889, 3.811], [0.169, 8.392, 8.914], [6.818, 3.086, 9.571], [6.823, 0.224, 1.17], [1.701, 2.649, 4.08], [2.775, 0.566, 8.939], [0.49, 4.941, 2.507], [9.667, 1.854, 2.344], [9.205, 8.86, 6.153], [8.51, 2.116, 6.592], [7.497, 5.29, 1.175], [8.27, 7.013, 3.835], [1.424, 3.51, 7.254], [3.646, 9.339, 1.904], [3.776, 0.217, 6.351], [5.274, 7.496, 0.224], [0.152, 1.661, 9.291], [1.896, 7.06, 6.86], [7.556, 7.517, 8.778], [5.673, 8.587, 4.644], [3.337, 1.859, 1.421]]}}, "run_times": ["melt and quench on the learned potential PET-MAD-S 1.6 (with VASP's single points, to correct its pressure), 6 runs (97 to 100 atoms): 6,734 to 9,759 s each on 4 vCPUs (AMD EPYC).", "r²SCAN+rVV10 relaxation in VASP, 6 runs (97 to 100 atoms): 472 to 3,195 s each on 16 vCPUs (AMD EPYC).", "r²SCAN response to a field in VASP, 4 runs (97 to 100 atoms): 689 to 1,805 s each on 16 vCPUs (AMD EPYC, Intel Xeon).", "r²SCAN+rVV10 force constants in VASP, 4 runs (97 to 100 atoms): 373 to 1,652 s each on 16 vCPUs (AMD EPYC, Intel Xeon).", "r²SCAN+rVV10 elastic constants in VASP, 6 runs (97 to 100 atoms): 976 to 4,499 s each on 16 vCPUs (AMD EPYC).", "HSE06 levels in VASP, 4 runs (97 to 100 atoms): 116 to 363 s each on 16 vCPUs (AMD EPYC, Intel Xeon).", "r²SCAN optical spectrum in VASP, 4 runs (97 to 100 atoms): 541 to 899 s each on 16 vCPUs (AMD EPYC)."]}